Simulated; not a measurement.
{"property": "formation energy and charge levels of a defect in a 2D semiconductor or insulator", "host": "monolayer MoSi₂N₄ (MoSi₂N₄ type (α₁))", "formula": "MoSi2N4", "defect": "an adatom of Cl", "symbol": "Cl_ad", "series": ["Adatoms on monolayer MoSi₂N₄, with what is put in changing", "Monolayers with Cl as an adatom, with the host changing"], "method": "Plane-wave PAW DFT in our DFT code, on a free-standing monolayer that repeats only in its plane, with no symmetry and no vibrations. r²SCAN+rVV10 made 84 rough relaxations in a cell of 112 sites at one k-point, from different sites, remade bonds, random moves and net spins, and from the lowest neutral shapes among 120 relaxations in the learned potential PET-MAD and in another. r²SCAN+rVV10 relaxed the lowest few at each charge in the main cell of 252 sites at Γ, and HSE06, which has no dispersion here, relaxed the lowest few of those, and each charge's shape at the next. r²SCAN+rVV10 also tried HSE06's lowest. rev-vdW-DF2 relaxed only r²SCAN+rVV10's lowest, or failing that HSE06's. Each of these three functionals has its own lattice, which is held. Forces were brought under 0.025 eV/Å. The charges from −2 to +2 were tried. The screened hybrid is a single point on HSE06's structure. It is r²SCAN with a share of exact exchange that follows the sheet's calculated screening, from 10% at short range to 100% at long range. Spin–orbit coupling is only in the values that name it, which are single points with any moment along the normal. Each listed charge's lowest state in the main cell was tested by our DFT code's search for lower electronic states. A charged cell is corrected to a lone defect by our own form of the dielectric-slab correction (after Komsa and others, Phys. Rev. X 4, 031044), with r²SCAN+rVV10's static polarisabilities and the far atoms' potentials.", "lab_check_and_known_error": "This kind missed its lab check for levels, sites and ionisation energies, and passed it for the type of doping. The levels were measured by tunnelling in Mo and W dichalcogenides on substrates, while these sheets are free, and are themselves uncertain by 0.1 to 0.35 eV. With spin–orbit shifts added, HSE06's one-electron levels missed 21 measured depths by 0.30 eV on average (14% of the gap, against a mark of 10%), mostly by being shallower, and ordered 87% of clearly different pairs rightly. Its charge transition levels missed 12 by 0.29 eV (15%), the screened hybrid's by 0.27 (14%), and both ordered only 55% rightly. HSE06 had the measured type of doping in 24 of 26 cases, and the site, shape or spin in 10 of 14, some of them measured on thicker crystals, and two hosts' ionisation energies missed by 3% on average. Before doubtful measurements were set aside those were 25 of 29, 10 of 15 and, for three hosts, 6%. No formation energy was checked against a measurement. In r²SCAN+rVV10, and mostly in Mo and W dichalcogenides, a cell about twice as large moved formation energies and levels by 0.02 eV on average (under 1% of the mean energy or gap), though a shallow carrier's can move by 0.2. In that functional VASP repeated 49 formation energies to 0.02 eV on average (0.7% of their mean size), and 99 levels to under 0.01 eV (0.3% of the gap). In 59 cases from across this kind, a search with three times the starts found an HSE06 state that was over 0.1 eV lower (4% of a typical gap) at 10 of 195 charges, by up to 0.85 eV, though at none in a Mo or W dichalcogenide.", "definitions": "A defect counts as named while its guests stay near their sites and no other atom leaves its own by most of a bond. Other defects of the same atoms, such as swaps, weren't searched in full. Charge transition levels are thermodynamic, between the lowest shapes and spins found at each charge, and include the weakly screened energy of charging a sheet in vacuum. Of the band gaps, only the screened hybrid's and G₀W₀'s have that energy too, so a level just beyond another method's edge (a negative depth) can be inside a free sheet's gap. The screened hybrid's depths can be a few tenths of an eV too large, as its gap is mostly wider than G₀W₀'s and lacks spin–orbit coupling. A substrate or a dielectric would narrow the gap, and make donors and acceptors shallower. A carrier spreads over the cell if its mean weight on the outer half of the atoms is over 60% of that on all. A charge that is only such a carrier isn't counted, and a method that doesn't hold a charge has no value for its levels. A defect that is positive at mid-gap acts as a donor, and one that is negative as an acceptor, while a neutral one may still be a deep trap. There two charges are given where a level lies within 0.1 eV, and a neutral defect's spread carrier counts as given up. The screening length is 2π times the in-plane polarisability. One-electron levels are Kohn–Sham eigenvalues above that method's valence band, aligned by the far atoms with no charge correction. They're among the ten bands on either side of the last filled one, less those that spread over the cell. Without spin or spin–orbit coupling each holds two electrons. HSE06's solid reservoirs have r²SCAN+rVV10's cells, which are scaled to its own minimum unless they hold layers, chains or molecules. In a limit that is rich in one of the host's elements, the monolayer sets the other's, and no further compound is considered. A method in which the monolayer is unstable against its elements has no such limits. Heights count from the bent sheet, and nearest atoms are in Å from the defect's middle, with z along the normal. Moments are Hirshfeld's. A small v is a vacancy.", "notes": ["At the charge +2, r²SCAN+rVV10 didn't hold a further hole at the defect.", "At the charge -2, r²SCAN+rVV10 didn't hold a further electron at the defect.", "In the screened hybrid the charge +1 is stable over less than 0.15 eV, which is within the method's error."], "host_values": {"lattice_constants_Å": {"HSE06": [2.883], "r²SCAN+rVV10": [2.89], "rev-vdW-DF2": [2.903]}, "bonds_in_HSE06_Å": {"Si–N": [1.73, 1.74], "Mo–N": [2.07]}, "band_gap_eV": {"HSE06": 2.28, "screened hybrid": 2.85, "r²SCAN+rVV10": 1.9, "rev-vdW-DF2": 1.77, "r²SCAN+rVV10 with spin–orbit coupling": 1.9, "G₀W₀ from r²SCAN, on HSE06's structure": 2.65}, "valence_band_from_the_vacuum_eV": {"HSE06": -5.79, "screened hybrid": -6.03, "r²SCAN+rVV10": -5.47, "rev-vdW-DF2": -5.58, "r²SCAN+rVV10 with spin–orbit coupling": -5.47}, "static_screening_length_in_r²SCAN+rVV10_Å": 49.4, "formation_energy_eV_per_formula_unit": {"HSE06": -7.01, "r²SCAN+rVV10": -7.9, "rev-vdW-DF2": -7.17}}, "formation_energy_when_neutral_eV": {"from Cl₂ gas": {"HSE06": 0.19, "r²SCAN+rVV10": -0.23, "rev-vdW-DF2": -0.17}}, "energy_released_as_the_free_neutral_atom_joins_the_sheet_eV": {"HSE06": 1.11, "r²SCAN+rVV10": 1.54, "rev-vdW-DF2": 1.58}, "charge_with_the_Fermi_level_at_mid_gap": {"HSE06": "-1", "screened hybrid": "-1", "r²SCAN+rVV10": "-1", "rev-vdW-DF2": "-1"}, "charges_stable_within_the_gap": {"HSE06": [0, -1], "screened hybrid": [1, 0, -1]}, "charge_transition_levels": [{"transition": "(+1/0)", "from_the_vacuum_eV": {"HSE06": -5.96, "screened hybrid": -5.88, "r²SCAN+rVV10": -5.68, "rev-vdW-DF2": -5.78, "r²SCAN+rVV10 with spin–orbit coupling": -5.68}, "above_the_valence_band_eV": {"HSE06": -0.16, "screened hybrid": 0.15, "r²SCAN+rVV10": -0.21, "rev-vdW-DF2": -0.2, "r²SCAN+rVV10 with spin–orbit coupling": -0.2}, "below_the_conduction_band_eV": {"HSE06": 2.44, "screened hybrid": 2.7, "r²SCAN+rVV10": 2.11, "rev-vdW-DF2": 1.96, "r²SCAN+rVV10 with spin–orbit coupling": 2.11}}, {"transition": "(0/-1)", "from_the_vacuum_eV": {"HSE06": -4.98, "screened hybrid": -4.94, "r²SCAN+rVV10": -4.84, "rev-vdW-DF2": -4.97, "r²SCAN+rVV10 with spin–orbit coupling": -4.84}, "above_the_valence_band_eV": {"HSE06": 0.81, "screened hybrid": 1.09, "r²SCAN+rVV10": 0.63, "rev-vdW-DF2": 0.61, "r²SCAN+rVV10 with spin–orbit coupling": 0.63}, "below_the_conduction_band_eV": {"HSE06": 1.47, "screened hybrid": 1.76, "r²SCAN+rVV10": 1.27, "rev-vdW-DF2": 1.15, "r²SCAN+rVV10 with spin–orbit coupling": 1.27}}], "agreement_of_the_methods": "HSE06, r²SCAN+rVV10 and rev-vdW-DF2 disagree on the sign of the formation energy from the elements, and span 0.42 eV, or 183% of the largest. HSE06, screened hybrid, r²SCAN+rVV10 and rev-vdW-DF2 agree on its charge at mid-gap. From the vacuum, the 4 functionals' (+1/0) levels span 0.28 eV, or 12% of HSE06's gap. From the vacuum, the 4 functionals' (0/-1) levels span 0.14 eV, or 6% of HSE06's gap.", "states": [{"charge": 1, "method": "HSE06", "net_spin_μB": 0, "structure": "One Si lies 1.09 Å outwards from a site of Si, with 3 N at 1.75 Å and 1 Cl at 2.03 Å. From it, that site's other neighbours are 1 N at 2.98 Å. One Cl lies 2.63 Å beyond the sheet's outer plane of atoms, in line with a site of Si along the normal, with 1 Si at 2.03 Å.", "Bader_charges_e": ["Si +3.15", "Cl -0.76"], "one_electron_levels_in_the_gap_eV": {"HSE06": ["0.36: empty, 52% on Mo, 42% on N, 6% on Si"], "r²SCAN+rVV10 with spin–orbit coupling": ["0.16 (×2): empty"]}, "charge_correction_eV": 1.06, "nearest_atoms": ["Si 0.00 0.00 4.05", "Cl 0.00 0.00 6.08", "N -1.44 -0.83 3.51", "N 0.00 1.66 3.51", "N 1.44 -0.83 3.51", "N 0.00 0.00 1.08", "Si 1.43 -2.47 2.96", "Si 1.43 2.47 2.96", "Si 2.86 0.00 2.96", "Si -1.43 -2.47 2.96", "Si -2.85 0.00 2.96", "Si -1.43 2.47 2.96"]}, {"charge": 0, "method": "HSE06", "net_spin_μB": 1, "structure": "One Si lies 1.06 Å outwards from a site of Si, with 3 N at 1.74 Å and 1 Cl at 2.05 Å. From it, that site's other neighbours are 1 N at 2.93 Å. One Cl lies 2.62 Å beyond the sheet's outer plane of atoms, in line with a site of Si along the normal, with 1 Si at 2.05 Å.", "largest_moments_μB": ["N 0.27", "Mo 0.07", "Mo 0.07", "Mo 0.07"], "Bader_charges_e": ["Si +3.15", "Cl -0.78"], "one_electron_levels_in_the_gap_eV": {"HSE06": ["0.70: down, empty, 50% on N, 45% on Mo, 5% on Si"], "r²SCAN+rVV10 with spin–orbit coupling": ["0.31: empty"]}, "nearest_atoms": ["Si 0.00 0.00 4.03", "Cl 0.00 0.00 6.08", "N -1.44 -0.83 3.52", "N 1.45 -0.83 3.52", "N 0.00 1.67 3.52", "N 0.00 0.00 1.10", "Si 2.86 0.00 2.96", "Si 1.43 -2.47 2.96", "Si 1.43 2.47 2.96", "Si -2.86 0.00 2.96", "Si -1.43 -2.47 2.96", "Si -1.43 2.47 2.96"]}, {"charge": -1, "method": "HSE06", "net_spin_μB": 0, "structure": "One Si lies 0.99 Å outwards from a site of Si, with 3 N at 1.74 Å and 1 Cl at 2.08 Å. From it, that site's other neighbours are 1 N at 2.79 Å. One Cl lies 2.59 Å beyond the sheet's outer plane of atoms, in line with a site of Si along the normal, with 1 Si at 2.08 Å.", "Bader_charges_e": ["Si +3.15", "Cl -0.80"], "one_electron_levels_in_the_gap_eV": {"HSE06": ["0.29: filled, 51% on Mo, 43% on N, 6% on Si"], "r²SCAN+rVV10 with spin–orbit coupling": ["0.29 (×2): filled"]}, "charge_correction_eV": 1.2, "nearest_atoms": ["Si 0.00 0.00 3.96", "Cl 0.00 0.00 6.04", "N -1.46 -0.84 3.54", "N 0.00 1.69 3.54", "N 1.46 -0.84 3.54", "N 0.00 0.00 1.17", "Si 1.43 2.48 2.96", "Si 2.86 0.00 2.96", "Si -1.43 -2.48 2.96", "Si -2.86 0.00 2.96", "Si -1.43 2.48 2.96", "Si 1.43 -2.48 2.96"]}], "lowest_neutral_shapes_of_the_search": [{"method": "r²SCAN+rVV10, roughly, in the small cell", "above_the_lowest_eV": 0.0, "net_spin_μB": 1, "structure": "One Si lies 1.06 Å outwards from a site of Si, with 3 N at 1.75 Å and 1 Cl at 2.05 Å. From it, that site's other neighbours are 1 N at 2.91 Å. One Cl lies 2.62 Å beyond the sheet's outer plane of atoms, in line with a site of Si along the normal, with 1 Si at 2.05 Å."}, {"method": "r²SCAN+rVV10, roughly, in the small cell", "above_the_lowest_eV": 0.89, "net_spin_μB": 1, "structure": "One Cl lies 2.47 Å beyond the sheet's outer plane of atoms, in line with a site of N along the normal, with 1 N at 2.49 Å. No covalent bond's length joins the Cl to the sheet."}], "run_times": ["r²SCAN+rVV10 single point in our DFT code (112 atoms): 21 s on 4 vCPUs (AMD EPYC).", "r²SCAN+rVV10 rough relaxations of the search, up to eight in turn, in our DFT code, 14 runs (113 atoms): 51 to 25,030 s each on 4 vCPUs (AMD EPYC, Intel Xeon).", "relaxations with a learned potential, and not DFT (113 atoms): 18 s on one shared H100.", "relaxations with the learned potential PET-MAD, and not DFT (113 atoms): 384 s on 16 vCPUs (Intel Xeon).", "r²SCAN+rVV10 single point in our DFT code, 5 runs (252 to 253 atoms): 46 to 91 s each on 16 vCPUs (AMD EPYC).", "r²SCAN+rVV10 relaxation in our DFT code, 5 runs (253 atoms): 85 to 6,295 s each on 16 vCPUs (AMD EPYC, Intel Xeon).", "HSE06 single point in our DFT code (252 atoms): 15 s on one H200.", "HSE06 relaxation in our DFT code (253 atoms): 16 s on one H100.", "HSE06 relaxation in our DFT code, 2 runs (253 atoms): 14 to 22 s each on one H200.", "HSE06 search for a lower electronic state in our DFT code, 2 runs (253 atoms): 63 to 95 s each on one H200.", "r²SCAN+rVV10 search for a lower electronic state in our DFT code, 3 runs (253 atoms): 230 to 383 s each on 16 vCPUs (AMD EPYC).", "screened hybrid single point in our DFT code (252 atoms): 31 s on one H200.", "screened hybrid single point with a search for a lower electronic state in our DFT code, 3 runs (253 atoms): 53 to 144 s each on one H200.", "rev-vdW-DF2 single point in our DFT code (252 atoms): 52 s on 16 vCPUs (AMD EPYC).", "rev-vdW-DF2 relaxation with a search for a lower electronic state in our DFT code, 3 runs (253 atoms): 86 to 182 s each on 16 vCPUs (AMD EPYC).", "r²SCAN+rVV10 spin–orbit single point in our DFT code (252 atoms): 25 s on one H200.", "r²SCAN+rVV10 spin–orbit single point with a search for a lower electronic state in our DFT code (253 atoms): 25 s on one H100.", "HSE06 search for a lower electronic state in our DFT code (253 atoms): 59 s on one H100.", "r²SCAN+rVV10 spin–orbit single point with a search for a lower electronic state in our DFT code, 2 runs (253 atoms): 24 to 41 s each on one H200."]}